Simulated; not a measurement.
{"formula": "LaMnCuGe2", "space_group": "I-4m2", "property": "electric field gradients and quadrupole couplings", "method": {"name": "r²SCAN", "program": "dft", "known_error": "In our tests on 74 crystals, none a known magnet or with a U, 83 quadrupole couplings lay typically 10% from the measured ones, but small ones can be far off, and in four salts with nearly degenerate d orbitals Fe's Mössbauer splittings were mostly 1.6 to 3 times too large."}, "notes": ["The gradients are for atoms at rest. Vzz is the tensor's principal value of largest size. A coupling is the size of eQVzz/h, for the isotope's tabulated quadrupole moment Q (Stone, IAEA, INDC(NDS)-0833, 2021).", "The gradients are those of the magnetic state, whose order, uneven filling of the orbitals or slight distortion can give a site a gradient or an asymmetry that the structure's symmetry forbids. Where it makes a site's atoms differ, the largest is given. An NQR line leaves out the hyperfine field of that order, which would split it.", "The remaining notes are on the crystal's structure and ground state.", "r²SCAN can give a metal moments that are too large, or that the real one lacks, and can choose the wrong order."], "caution": "Some of these results are doubtful; see the notes after them.", "values": {"sites": {"La": {"Vzz_1e21_V_per_m2": 2.52, "asymmetry": 0.0, "isotope": "139La", "quadrupole_coupling_size_MHz": 12.6, "highest_NQR_line_MHz": 2.7}, "Mn": {"Vzz_1e21_V_per_m2": -1.8, "asymmetry": 0.0, "isotope": "55Mn", "quadrupole_coupling_size_MHz": 14.3, "highest_NQR_line_MHz": 4.3}, "Cu": {"Vzz_1e21_V_per_m2": 0.03}, "Ge": {"Vzz_1e21_V_per_m2": 9.61, "asymmetry": 0.77, "isotope": "73Ge", "quadrupole_coupling_size_MHz": 45.5, "highest_NQR_line_MHz": 7.21}}}, "structure": {"cell": {"a": 4.232, "c": 10.58}, "sites": [["La", "2a", 0, 0, 0], ["Mn", "2c", 0, 0.5, 0.25], ["Cu", "2d", 0, 0.5, 0.75], ["Ge", "4e", 0, 0, 0.378]], "relaxed_in": "r²SCAN", "starting_structure": "a calculated one from the Materials Project"}, "ground_state": {"method": "r²SCAN", "program": "dft", "energy_above_hull_meV_per_atom": 20, "magnetic_order": "ferromagnetic"}, "notes_on_the_results": {"notes": ["At Cu, a coarser mesh of k-points changes the gradient by 57%.", "By Löwdin's projections, Cu's d orbitals hold 9.71 electrons, and dxy + dx²−y² − (dxz + dyz)/2 − dz² is 0.00, with z along the axis of Vzz. These counts move charge from anions to cations, so they compare only between sites with like neighbours, and to about 0.03 electron. A positive imbalance makes Vzz more positive, but uneven p orbitals, which aren't counted, often outweigh it.", "At La, Mn and Ge, a coarser mesh of k-points may change the gradient by up to a quarter, or by 0.04 × 10²¹ V/m² where it is small.", "At Cu the asymmetry comes out as 0.00, with Vzz along c, and 63Cu's coupling and highest NQR line as 0.137 and 0.068 MHz. Only Vzz is given as a value, and it shows only that the gradient is near zero, since in a metal so small a one may be mostly the k-mesh's noise."]}, "run_times": {"this_property": ["r²SCAN single point with electric field gradients (5 atoms, 4,608 k-points, spin-polarised): 63 s on 16 vCPUs (AMD EPYC).", "r²SCAN single point with electric field gradients (5 atoms, 1,944 k-points, spin-polarised): 2.2 min on 4 vCPUs (AMD EPYC).", "r²SCAN single point (5 atoms, 972 k-points, spin-polarised): 90 s on 4 vCPUs (AMD EPYC).", "Together these used 32 vCPU-minutes."]}}